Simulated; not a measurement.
{"series": "Ge in silicides, on a metal's site", "what_changes": "the host", "about": "These values are gathered from the members' own records, and the series may have further members that aren't given here. A pair of members is compared in the methods that have both. The methods disagree on it if two put it in opposite orders, each by more than any stated margin, and it's otherwise too close to tell if one is within that margin. Signs are counted likewise. A percentage is null where the mean size is within the margin. Agreement between methods doesn't show that they're right.", "quantities": [{"quantity": "the solution energy from the guest's element, with the replaced atom going to its own pure element, in eV", "methods_and_checks": [{"for": ["C49 TiSi₂ (Ti site)", "TiSi (Ti site)", "TiSi₂ (Ti site)", "Ti₅Si₃ (Ti site)", "CoSi₂ (Co site)", "NiSi (Ni site)", "NiSi₂ (Ni site)", "Ni₂Si (Ni site)", "Ni₃Si (Ni site)", "ZrSi₂ (Zr site)", "NbSi₂ (Nb site)", "MoSi₂ (Mo site)", "Mo₃Si (Mo site)", "CsCl-type RuSi (Ru site)", "RhSi (Rh site)", "Pd₂Si (Pd site)", "TaSi₂ (Ta site)", "WSi₂ (W site)", "IrSi (Ir site)"], "about": "Calculated in the DFT code at 0 K, at r²SCAN's structures, which began from a learned potential's search. The other methods are single points. These solution energies haven't been checked against measurements."}, {"for": ["VSi₂ (V site)", "CoSi (Co site)"], "about": "The other methods are single points. These solution energies haven't been checked against measurements."}], "members": [{"member": "C49 TiSi₂ (Ti site)", "r²SCAN": 5.32, "PBEsol": 4.85, "RPBE": 4.57, "optB86b-vdW": 4.72}, {"member": "TiSi (Ti site)", "r²SCAN": 4.55, "PBEsol": 4.03, "RPBE": 3.95, "optB86b-vdW": 4.03}, {"member": "TiSi₂ (Ti site)", "r²SCAN": 5.08, "PBEsol": 4.55, "RPBE": 4.49, "optB86b-vdW": 4.54}, {"member": "Ti₅Si₃ (Ti site)", "r²SCAN": 2.35, "PBEsol": 1.94, "RPBE": 2.09, "optB86b-vdW": 2.07}, {"member": "VSi₂ (V site)"}, {"member": "CoSi (Co site)"}, {"member": "CoSi₂ (Co site)", "r²SCAN": 2.26, "PBEsol": 2.39, "RPBE": 2.33, "optB86b-vdW": 2.42}, {"member": "NiSi (Ni site)", "r²SCAN": 3.64, "PBEsol": 3.38, "RPBE": 3.35, "optB86b-vdW": 3.41}, {"member": "NiSi₂ (Ni site)", "r²SCAN": 4.35, "PBEsol": 3.86, "RPBE": 3.6, "optB86b-vdW": 3.69}, {"member": "Ni₂Si (Ni site)", "r²SCAN": 2.63, "PBEsol": 2.36, "RPBE": 2.47, "optB86b-vdW": 2.5}, {"member": "Ni₃Si (Ni site)", "r²SCAN": 0.72, "PBEsol": 0.55, "RPBE": 0.67, "optB86b-vdW": 0.63}, {"member": "ZrSi₂ (Zr site)", "r²SCAN": 4.65, "PBEsol": 4.34, "RPBE": 4.14, "optB86b-vdW": 4.23}, {"member": "NbSi₂ (Nb site)", "r²SCAN": 5.32, "PBEsol": 4.69, "RPBE": 4.74, "optB86b-vdW": 4.68}, {"member": "MoSi₂ (Mo site)", "note": "Its own record lists a doubt.", "r²SCAN": 6.28, "PBEsol": 5.51, "RPBE": 5.48, "optB86b-vdW": 5.44}, {"member": "Mo₃Si (Mo site)", "r²SCAN": 2.21, "PBEsol": 1.91, "RPBE": 1.97, "optB86b-vdW": 1.98}, {"member": "CsCl-type RuSi (Ru site)", "note": "Its own record lists a doubt.", "r²SCAN": 5.36, "PBEsol": 4.65, "RPBE": 4.64, "optB86b-vdW": 4.66}, {"member": "RhSi (Rh site)", "r²SCAN": 3.33, "PBEsol": 3.04, "RPBE": 2.99, "optB86b-vdW": 2.93}, {"member": "Pd₂Si (Pd site)", "r²SCAN": 2.05, "PBEsol": 1.71, "RPBE": 1.68, "optB86b-vdW": 1.73}, {"member": "TaSi₂ (Ta site)", "r²SCAN": 5.29, "PBEsol": 4.59, "RPBE": 4.59, "optB86b-vdW": 4.57}, {"member": "WSi₂ (W site)", "note": "Its own record lists a doubt.", "r²SCAN": 6.03, "PBEsol": 5.24, "RPBE": 5.14, "optB86b-vdW": 5.14}, {"member": "IrSi (Ir site)", "r²SCAN": 2.19, "RPBE": 1.95, "optB86b-vdW": 1.84}]}, {"quantity": "the migration barrier of the guest and a vacancy as a pair, along the easiest direction, in eV"}, {"quantity": "the activation energy at a fixed concentration of vacancies, in eV"}, {"quantity": "the binding energy of the lowest pair of the guest and a vacancy, positive where they attract, in eV"}]}